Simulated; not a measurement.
{"formula": "SiO2", "space_group": "I-42d", "property": "spin–orbit splittings at the band edges", "method": {"name": "r²SCAN with spin–orbit coupling", "program": "dft", "known_error": "In our tests on 11 semiconductors with no atom heavier than tellurium, r²SCAN's split-off energies were typically 5% under the measured ones (in Carrier and Wei, arXiv:cond-mat/0403409), while its gaps are usually too narrow, and its spin splittings have had only one test against measurement (Sakano et al., arXiv:1205.3005)."}, "notes": ["The bands, and so the gap, were made self-consistent with spin–orbit coupling, with no atom moved.", "The remaining notes are on the crystal's structure and ground state.", "A real form can lie above another if it is made at high pressure or temperature. DFT can also misrank two forms, as r²SCAN puts rutile above anatase, and hcp Co above bcc.", "The gap in r²SCAN is typically 20 to 30% too narrow, by our tests."], "caution": "The crystal's structure or ground state is in some doubt; see the notes after the results.", "values": {"r²SCAN_gap_without_the_coupling_eV": 6.55, "r²SCAN_gap_with_the_coupling_eV": 6.55, "valence_top_at": "Γ", "conduction_bottom_at": "Γ", "valence_spin_splitting_meV": 0, "valence_spin_splitting_coefficient_α_eV_Å": "under 0.05", "conduction_spin_splitting_meV": 0, "conduction_spin_splitting_coefficient_α_eV_Å": "under 0.05"}, "measured": ["Measured on SiO2 (phase not stated): band gap 8.8 eV (approximate value).", "Measured on SiO2 (quartz, P3121): band gap 9.0 eV (approximate).", "Measured on SiO2 (phase not stated): band gap 9.0 eV (300 K)."], "structure": {"cell": {"a": 4.949, "c": 7.313}, "sites": [["Si", "4a", 0, 0, 0], ["O", "8d", 0.0977, 0.25, 0.125]], "relaxed_in": "r²SCAN", "starting_structure": "a calculated one from the Materials Project"}, "ground_state": {"method": "r²SCAN", "program": "dft", "energy_above_hull_meV_per_atom": 6, "magnetic_order": "none"}, "notes_on_the_results": {"notes": ["Without the coupling, neither edge is a threefold level that lies clear of the other bands, so no split-off energy is given.", "Spins at the valence edge: the band's two branches lie within 1 meV of each other. Near Γ they have no splitting that is linear in k, or one with a coefficient under 0.05 eV Å.", "Spins at the conduction edge: the band's two branches lie within 1 meV of each other. Near Γ they have no splitting that is linear in k, or one with a coefficient under 0.05 eV Å.", "The remaining notes are on the crystal's structure and ground state.", "The crystal lies 6 meV per atom above another structure of this formula, a measured one (COD 9005017) in space group P3_221."]}, "run_times": {"this_property": ["r²SCAN+SOC single point with band energies (6 atoms, 5×5×5 k-mesh, with a search for the band edges): 6 s on 16 vCPUs (AMD EPYC)."]}}